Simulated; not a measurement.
{"formula": "MnFe2Ge3", "space_group": "Cmmm", "property": "plasma frequency and Fermi velocity", "method": {"name": "r²SCAN", "program": "The DFT code and BoltzTraP2 26.3.1", "known_error": "In our tests on 28 metals, its plasma frequencies missed the measured ones by 13% in the median and were mostly too high, most of all in the magnets Fe and FeSn, at 1.7 and 2.6 times the measured."}, "notes": ["BoltzTraP2 interpolated the bands from 505 irreducible k-points. The sums over the Fermi surface are at 300 K, without spin–orbit coupling. The plasma frequency is Drude's, unscreened. All electrons are taken to have one mean free path λ, which isn't calculated. Correlations that make electrons heavier are left out.", "These are the figures of the magnetic order that is given, and can change much with that order.", "The remaining notes are on the crystal's structure and ground state.", "r²SCAN puts the magnetic metals Cr, Fe and Co too low in energy beside many of their compounds, so one that has been made can seem unstable, most of all where that element is among its competing phases.", "r²SCAN can give a metal moments that are too large, or that the real one lacks, and can choose the wrong order."], "values": {"plasma_frequency_eV": 2.97, "rms_fermi_velocity_1e5_m_per_s": 3.44, "resistivity_times_mean_free_path_1e-16_ohm_m2": 20.6, "lowest_plasma_frequency_eV": 2.65, "highest_plasma_frequency_eV": 3.38, "resistivity_times_mean_free_path_along_best_axis_1e-16_ohm_m2": 18.7, "resistivity_times_mean_free_path_along_worst_axis_1e-16_ohm_m2": 23.0}, "structure": {"cell": {"a": 4.949, "b": 8.704, "c": 4.101}, "sites": [["Mn", "2a", 0, 0, 0], ["Fe", "4e", 0.25, 0.25, 0], ["Ge", "2b", 0.5, 0, 0], ["Ge", "4j", 0, 0.1671, 0.5]], "relaxed_in": "r²SCAN", "starting_structure": "a calculated one from the Open Quantum Materials Database"}, "ground_state": {"method": "r²SCAN", "program": "dft", "energy_above_hull_meV_per_atom": 54, "magnetic_order": "antiferromagnetic"}, "notes_on_the_results": {"notes": ["The plasma frequency is 3.38 eV along c, 2.83 along a and 2.65 along b, with a root mean square of 2.97.", "The resistivity times λ is 18.7 × 10⁻¹⁶ Ω m² along c, 20.6 along a and 23.0 along b, with a harmonic mean of 20.6."]}, "run_times": {"this_property": ["r²SCAN single point with band energies, 5 runs (12 atoms, 500 k-points, spin-polarised): from 14 s (bands at 90 k-points) to 39 s (bands at 505 k-points) on 16 vCPUs (AMD EPYC), summing to 2.3 min.", "BoltzTraP2, band interpolation and Boltzmann transport, 3 runs (12 atoms, 12 bands): from 4 s (207 irreducible k-points) to 7 s (505 irreducible k-points) on 4 vCPUs (AMD EPYC), summing to 16 s.", "Together these used 38 vCPU-minutes."]}}